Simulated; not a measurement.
{"series": "Reduction of M(III) with 1 × acetate, at a net charge of +2, to M(II), with no proton", "what_changes": "the element M", "about": "These values are gathered from the members' own records, and the series may have further members that aren't given here. A pair of members is compared in the methods that have both. The methods disagree on it if two put it in opposite orders, each by more than any stated margin, and it's otherwise too close to tell if one is within that margin. Signs are counted likewise. A percentage is null where the mean size is within the margin. Agreement between methods doesn't show that they're right.", "quantities": [{"quantity": "standard potential against the hydrogen electrode, in V, with 12 outer waters", "methods_and_checks": ["Single points in def2-TZVPD and SMD water, with any CCSD(T) in a local approximation (DLPNO) and near its basis limit, on B3LYP-D4's structures and vibrations of the lowest forms that a learned potential proposed, at 25 °C. Any CCSD(T) has ωB97M-V's outer waters. All methods share their arrangements, which scatter by about 6 kJ/mol a solute, so small differences between members may be chance. Against 76 potentials that were measured, or follow from measured constants, ωB97M-V's values with 12 outer waters were 0.20 V off on average (34% of their mean size), with a mean error of +0.12. The other methods' average misses were: PBE0-D3(BJ) 0.19, r²SCAN-D4 0.31, CCSD(T) 0.08 (on 12). Between like-charged cases that differ only in the ion or the ligand, the 104 changes were off by 35% of their measured mean size, and 96% of the 83 of 0.2 V or more had the right sign. Within one oxidation state, the 46 changes were off by 14% of their measured mean size, and 100% of the 35 of 0.2 V or more had the right sign. The check of ωB97M-V, whose marks were 0.3 V, 50% and 85%, was passed."], "members": [{"member": "Fe", "note": "[Fe(C₂H₃O₂)(H₂O)₅]²⁺ + e⁻ ⇌ [Fe(C₂H₃O₂)(H₂O)₅]⁺.", "ωB97M-V": 1.01, "PBE0-D3(BJ)": 0.86, "r²SCAN-D4": 0.31}, {"member": "Co", "note": "[Co(C₂H₃O₂)(H₂O)₅]²⁺ + e⁻ ⇌ [Co(C₂H₃O₂)(H₂O)₅]⁺.", "ωB97M-V": 1.72, "PBE0-D3(BJ)": 1.93, "r²SCAN-D4": 0.96}, {"member": "Ru", "note": "[Ru(C₂H₃O₂)(H₂O)₅]²⁺ + e⁻ ⇌ [Ru(C₂H₃O₂)(H₂O)₅]⁺. Its record lists a doubt.", "ωB97M-V": 0.16, "PBE0-D3(BJ)": 0.05, "r²SCAN-D4": -0.32}], "agreement": {"margin": 0.05, "all methods": {"on_each_member's_sign": {"agree": 2, "disagree": 1}, "on_each_pair's_order": {"agree": 3, "disagree": 0}}, "PBE0-D3(BJ) against ωB97M-V": {"on_each_member's_sign": {"agree": 2, "disagree": 0, "too_close_to_tell": 1}, "on_each_pair's_order": {"agree": 3, "disagree": 0}, "mean_difference": -0.0167, "mean_absolute_difference_as_percent_of_the_mean_size": 16.3, "mean_absolute_difference_in_changes_between_members_as_percent_of_their_mean_size": 23.1}, "r²SCAN-D4 against ωB97M-V": {"on_each_member's_sign": {"agree": 2, "disagree": 1}, "on_each_pair's_order": {"agree": 3, "disagree": 0}, "mean_difference": -0.647, "mean_absolute_difference_as_percent_of_the_mean_size": 67.1, "mean_absolute_difference_in_changes_between_members_as_percent_of_their_mean_size": 17.9}}}, {"quantity": "standard potential against the hydrogen electrode, in V, with no outer waters", "methods_and_checks": ["Single points in def2-TZVPD and SMD water, with any CCSD(T) in a local approximation (DLPNO) and near its basis limit, on B3LYP-D4's structures and vibrations of the lowest forms that a learned potential proposed, at 25 °C. Each species' form was chosen by ωB97M-V, allowing for outer waters, and so needn't be its lowest without them, or in another method. Against 76 potentials that were measured, or follow from measured constants, ωB97M-V's values with no outer waters were 0.47 V off on average (83% of their mean size), with a mean error of +0.43. The other methods' average misses were: PBE0-D3(BJ) 0.36, r²SCAN-D4 0.27, LC-ωPBE-D3(BJ) 0.44, CCSD(T) 0.29 (on 12). Between like-charged cases that differ only in the ion or the ligand, the 104 changes were off by 29% of their measured mean size, and 99% of the 83 of 0.2 V or more had the right sign. Within one oxidation state, the 46 changes were off by 18% of their measured mean size, and 100% of the 35 of 0.2 V or more had the right sign. The check of ωB97M-V, whose marks were 0.3 V, 50% and 85%, was missed."], "members": [{"member": "Fe", "note": "[Fe(C₂H₃O₂)(H₂O)₅]²⁺ + e⁻ ⇌ [Fe(C₂H₃O₂)(H₂O)₅]⁺.", "ωB97M-V": 1.46, "PBE0-D3(BJ)": 1.14, "r²SCAN-D4": 0.62, "LC-ωPBE-D3(BJ)": 1.43}, {"member": "Co", "note": "[Co(C₂H₃O₂)(H₂O)₅]²⁺ + e⁻ ⇌ [Co(C₂H₃O₂)(H₂O)₅]⁺.", "ωB97M-V": 2.32, "PBE0-D3(BJ)": 2.3, "r²SCAN-D4": 1.41, "LC-ωPBE-D3(BJ)": 2.14}, {"member": "Ru", "note": "[Ru(C₂H₃O₂)(H₂O)₅]²⁺ + e⁻ ⇌ [Ru(C₂H₃O₂)(H₂O)₅]⁺. Its record lists a doubt.", "ωB97M-V": 0.65, "PBE0-D3(BJ)": 0.27, "r²SCAN-D4": -0.01, "LC-ωPBE-D3(BJ)": 0.31}], "agreement": {"margin": 0.05, "all methods": {"on_each_member's_sign": {"agree": 2, "disagree": 0, "too_close_to_tell": 1}, "on_each_pair's_order": {"agree": 3, "disagree": 0}}, "PBE0-D3(BJ) against ωB97M-V": {"on_each_member's_sign": {"agree": 3, "disagree": 0}, "on_each_pair's_order": {"agree": 3, "disagree": 0}, "mean_difference": -0.24, "mean_absolute_difference_as_percent_of_the_mean_size": 16.3, "mean_absolute_difference_in_changes_between_members_as_percent_of_their_mean_size": 21.6}, "r²SCAN-D4 against ωB97M-V": {"on_each_member's_sign": {"agree": 2, "disagree": 0, "too_close_to_tell": 1}, "on_each_pair's_order": {"agree": 3, "disagree": 0}, "mean_difference": -0.803, "mean_absolute_difference_as_percent_of_the_mean_size": 54.4, "mean_absolute_difference_in_changes_between_members_as_percent_of_their_mean_size": 15.0}, "LC-ωPBE-D3(BJ) against ωB97M-V": {"on_each_member's_sign": {"agree": 3, "disagree": 0}, "on_each_pair's_order": {"agree": 3, "disagree": 0}, "mean_difference": -0.183, "mean_absolute_difference_as_percent_of_the_mean_size": 12.4, "mean_absolute_difference_in_changes_between_members_as_percent_of_their_mean_size": 18.6}}}]}